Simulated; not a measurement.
{"formula": "Rb2Cd3(SO4)3(OH)2·2H2O", "space_group": "Cmc2_1", "property": "Bader charges", "method": {"name": "r²SCAN, with Bader's analysis of the density", "program": "our DFT code", "known_error": "In our tests on over 100 crystals, our DFT code's and VASP's mean charges of an element differed by 0.01 e in the median, and by about 0.3 e at most, in perchlorates, where our DFT code's match a calculation with all the electrons."}, "notes": ["Sites are numbered by element in the order of the structure's list, and are given only where an element's atoms differ by 0.05 e or more.", "A Bader charge is not an oxidation state: in a salt it's usually smaller, and in an alloy it also counts how the atoms share the space.", "Our own script averages the atoms' charges, and gives any maximum of the density on a bond between two like atoms of a non-metal or metalloid to those atoms.", "The remaining notes are on the crystal's structure and ground state.", "The gap in r²SCAN is typically 20 to 30% too narrow, by our tests."], "values": {"mean_charges_e": {"Rb": 0.91, "Cd": 1.43, "H": 0.61, "S": 4.06, "O": -1.37}, "charges_of_unlike_sites_e": {"H1": 0.54, "H2": 0.55, "H3": 0.62, "H4": 0.65, "O1": -1.41, "O2": -1.41, "O3": -1.19, "O4": -1.22, "O5": -1.42, "O6": -1.42, "O7": -1.24, "O8": -1.42, "O9": -1.41, "O10": -1.43}, "mean_basin_volumes_Å3": {"Rb": 26.6, "Cd": 14.8, "H": 2.0, "S": 3.5, "O": 16.4}}, "structure": {"cell": {"a": 18.438, "b": 8.113, "c": 10.268}, "sites": [["Rb", "8b", 0.1871, 0.0418, 0], ["Cd", "4a", 0, 0.1857, 0.2677], ["Cd", "8b", 0.0941, 0.4655, 0.5572], ["H", "4a", 0, 0.4319, 0.3886], ["H", "4a", 0, 0.4508, 0.7502], ["H", "8b", 0.0897, 0.1823, 0.7169], ["H", "8b", 0.1696, 0.2504, 0.7234], ["S", "4a", 0, 0.1904, 0.9387], ["S", "8b", 0.181, 0.3003, 0.2759], ["O", "4a", 0, 0.0806, 0.0536], ["O", "4a", 0, 0.0905, 0.8157], ["O", "4a", 0, 0.3421, 0.4502], ["O", "4a", 0, 0.4599, 0.188], ["O", "8b", 0.066, 0.2941, 0.9362], ["O", "8b", 0.125, 0.1679, 0.2695], ["O", "8b", 0.1286, 0.2278, 0.664], ["O", "8b", 0.1629, 0.422, 0.3776], ["O", "8b", 0.1858, 0.3837, 0.1465], ["O", "8b", 0.2514, 0.223, 0.3058]], "relaxed_in": "r²SCAN", "starting_structure": "a calculated one from the Materials Project"}, "ground_state": {"method": "r²SCAN", "program": "our DFT code", "energy_above_hull_meV_per_atom": 12, "magnetic_order": "none"}, "run_times": {"this_property": ["Our DFT code, r²SCAN single point with Bader charges (60 atoms, 48 k-points): 62 s on 16 vCPUs (AMD EPYC)."]}}